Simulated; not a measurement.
{"formula": "LaRh3Sb2", "space_group": "C2/m", "property": "orbital make-up of the electronic states", "method": {"name": "r²SCAN, with Löwdin's projections of the states", "program": "our DFT code", "known_error": "In our tests on 61 crystals, our DFT code and VASP agreed within 0.05 eV on a centre and 1 point on a share nine times in ten, but another choice of orbitals often changes a share by 10 to 60% of itself, and typically moves a centre by 0.1 eV, or by 0.3 for an early metal's d and 0.7 for a metal's p."}, "notes": ["Our DFT code projects the states on free atoms' orbitals, made orthogonal by Löwdin's method, and our own script averages over energy, so counts and shares are approximate.", "A shell's centre is the mean energy of the middle 80% of its filled states, over all its element's atoms, and its marks are the means around their 10% and 90% points. Its count includes its share of the bonds, so a formally empty shell has one too.", "Energies are from the Fermi level, and states are counted down to −12 eV, or −17 for La 5d, Sb 5s and Sb 5p. A shell may have gaps between its marks, so its centre is a mean and needn't be a level. Weight in a distant band can pull a mark far out, and the centre too.", "Densities of states are of both spins, and are converged to about 5%, except beside narrow peaks and in dips. Those at the Fermi level are averaged over about 0.1 eV, so beside a steep edge they take in its tail.", "The rest of the states lies in shells that aren't named, such as most elements' outer s, or in no orbital, as between the atoms. Most metals' empty p shells aren't projected on, so their neighbours' counts and shares take in part of that weight.", "The d shell of La is wide enough to take in part of the neighbours' states, so its weight in the filled states and at the Fermi level can be too high.", "The f shell of La is empty in the free atom, so its count is mixed in from other states, and its weight in the filled states and at the Fermi level depends much on the projection.", "These states are calculated without spin–orbit coupling, which would split Sb 5p."], "values": {"filled_shells": {"La 5d": {"electrons_per_atom": 2.2, "centre_eV": -2.69, "lower_mark_eV": null, "upper_mark_eV": -0.6}, "La 4f": {"electrons_per_atom": 0.2, "centre_eV": -1.82, "lower_mark_eV": -4.7, "upper_mark_eV": -0.3}, "Rh 4d": {"electrons_per_atom": 8.4, "centre_eV": -2.45, "lower_mark_eV": -4.6, "upper_mark_eV": -1.0}, "Sb 5s": {"electrons_per_atom": 1.4, "centre_eV": -10.33, "lower_mark_eV": -11.3, "upper_mark_eV": -6.4}, "Sb 5p": {"electrons_per_atom": 3.2, "centre_eV": -3.99, "lower_mark_eV": -5.7, "upper_mark_eV": -1.1}}, "states_at_the_fermi_level_per_eV_per_atom": 0.31, "mean_states_per_eV_per_atom_in_ranges_from_the_fermi_level": {"−1.5 to 0 eV": 0.93, "−0.3 to 0 eV": 0.5, "0 to 0.3 eV": 0.45, "0 to 1.5 eV": 0.49}, "shares_at_the_fermi_level_percent": {"Rh 4d": 55, "Sb 5p": 20, "La 5d": 14, "La 4f": 3, "Sb 5s": 2, "the rest": 6}, "states_at_the_fermi_level_per_eV_per_atom_of_its_element": {"La 5d": 0.27, "La 4f": 0.051, "Rh 4d": 0.34, "Sb 5s": 0.016, "Sb 5p": 0.19}}, "structure": {"cell": {"a": 17.272, "b": 4.227, "c": 10.328, "beta": 106.42}, "sites": [["La", "2a", 0, 0, 0], ["La", "4i", 0.1621, 0, 0.7058], ["Rh", "2d", 0, 0.5, 0.5], ["Rh", "4i", 0.0467, 0, 0.334], ["Rh", "4i", 0.2164, 0, 0.3905], ["Rh", "4i", 0.3228, 0, 0.0422], ["Rh", "4i", 0.3792, 0, 0.7996], ["Sb", "4i", 0.1935, 0, 0.1245], ["Sb", "4i", 0.3597, 0, 0.5455], ["Sb", "4i", 0.4643, 0, 0.2256]], "relaxed_in": "r²SCAN", "starting_structure": "a calculated one from the Alexandria database"}, "ground_state": {"method": "r²SCAN", "program": "our DFT code", "energy_above_hull_meV_per_atom": 0, "magnetic_order": "none"}, "notes_on_the_results": {"notes": ["Part of La 5d lies far down, among the s bands, which pull its lower mark down to −7.6 eV, so that isn't given as a value.", "Within 1.5 eV of the Fermi level the density of states, per eV and atom and averaged over about 0.1 eV, is highest (1.85) at −1.45 eV. Within 1.5 eV of the Fermi level it is lowest (0.31) at +0.05 eV."]}, "run_times": {"this_property": ["Our DFT code, r²SCAN single point with density of states (18 atoms, 324 k-points, 1,792-point k-mesh for the density of states): 3.5 min on 16 vCPUs (AMD EPYC)."]}}